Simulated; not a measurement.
{"molecule": "PH2(OH)", "what": "The cross section and rate for the ionisation of hydroxyphosphine by electrons, with its polarisability, in the gas", "formula": "H3OP", "ligands": {"OH": "hydroxo"}, "about": "Each species is calculated as one molecule in vacuum, in its lowest form found. Molecules are chosen to fill series, and some have never been made.", "series": ["The ions of MH2(OH), in the gas", "The ions of P(OH)X2, in the gas", "The ions of PH2X, in the gas", "The ions of PHₙ(OH), in the gas", "The ions of PH₃₋ₙ(OH)ₙ, in the gas"], "method": {"structure": "The lowest form found of the neutral, a singlet, from starts that the learned potential OrbMol-v2 proposed. It was relaxed in ωB97X-D3(BJ), in PySCF.", "cross_section": "The binary-encounter-Bethe (BEB) model of Kim and Rudd (Phys. Rev. A 50, 3954), a formula with no fitted constant, on the binding and kinetic energies of Hartree–Fock orbitals from PySCF 2.15.1. Those are in def2-TZVP. The level with the largest share (96%) of the orbital that ωB97X-D3(BJ)'s ion lacks is moved to ωB97M-V's vertical ionisation energy, as is any that lies above that, and the others keep Hartree–Fock's energies, which are often too deep. The rates depend strongly on those levels, so they're rougher than the peak. It's the total over all the ions that a collision gives, but leaves out excitation followed by autoionisation. Orbitals of like energies are listed together. Atoms beyond Ne have that basis uncontracted, and SBKJC core potentials, after Huo and Kim (Chem. Phys. Lett. 319, 576). Ionisation from those cores is left out.", "on_G₀W₀'s_levels": "The same sum, on ωB97X-D3(BJ)'s orbitals in that basis, with their binding energies from PySCF's G₀W₀ (density-fitted, by analytic continuation), and with no level moved. Each estimates a band of the photoelectron spectrum, without spin–orbit coupling, though beyond about 20 eV a real band often breaks up into satellites. Levels that DFT puts deeper than 40 eV only keep DFT's energies, and are marked so. A level's make-up is Löwdin's, in the free atoms' orbitals.", "dipole_and_polarisability": "ωB97M-V without its VV10 term, in PySCF, with all electrons in x2c-TZVPPall and diffuse functions. The polarisability is the electronic part alone, from the dipole in small static fields."}, "checks_against_measurements": ["On 13 measured peak cross sections of main-group molecules (etchants, CO2 and halides of Si, Ga, Ge and Sn), BEB on Hartree–Fock's levels is off by a mean of 1.54 Å² (20.6%), and it misses the limits that were set beforehand (20% in values, 50% in their differences, and 85% of those with the right sign). Its mean signed error is -9.8%, and its largest is 3.71 Å². Its differences between related molecules are 38% off, and 10 of the 11 that are clearly not zero have the right sign. On those 13, BEB on G₀W₀'s levels is off by 22.7%, and misses the limits too. On 7 more (alcohols, oxides of nitrogen and C2H2), which are too few to judge, the two are off by 12.5% and 20.6%, or 16.1% and 19.5% with a rough value for SiMe4.", "The rates, and the cross sections away from the peak, aren't checked.", "On 240 measured photoelectron bands up to 20 eV, of 50 small closed-shell molecules with no metal (matched in order), G₀W₀ is off by a mean of 0.24 eV (1.6%) and at most 1.0 eV, which passes the limit of 3% that was set beforehand. On 58 measured first bands of closed shells, many with heavy atoms, G₀W₀ is off by a mean of 0.15 eV (1.3%) and at most 0.5 eV, which passes the limit of 3% that was set beforehand. Radicals' aren't checked.", "On 16 measured polarisabilities (of hydrides, halides, three metallocenes and OsO4), ωB97M-V is off by a mean of 0.31 Å³ (3.6%), which passes the limit of 6% that was set beforehand, as do its trends. It had no case like this one, so this counts as unchecked."], "vertical_ionisation_energy_eV": {"ωB97M-V": 9.99, "PBE0-D3(BJ)": 9.86, "r²SCAN-D4": 9.77, "B2GP-PLYP-D3(BJ)": 9.9, "CCSD(T)": 10.03}, "Hartree–Fock_orbitals_[binding_eV,kinetic_eV,electrons]": [[10.1, 21.7, 2, "moved to the ionisation energy"], [12.8, 39.1, 2], [16.0, 37.6, 2], [16.1, 46.5, 2], [18.1, 45.7, 2], [23.1, 22.9, 2], [37.1, 69.0, 2], [559.9, 794.4, 2]], "BEB_cross_section_Å²": {"10 eV": 0.00215, "12 eV": 0.336, "15 eV": 0.939, "20 eV": 2.13, "30 eV": 3.97, "50 eV": 5.47, "70 eV": 5.79, "100 eV": 5.64, "200 eV": 4.48, "500 eV": 2.63, "1000 eV": 1.6}, "its_peak": {"eV": 74, "Å²": 5.8}, "BEB_rate_coefficient_for_Maxwellian_electrons_m³_per_s": {"kT = 2 eV": {"value": 1.6e-16, "with_the_methods'_highest_and_lowest_ionisation_energies": [1.6e-16, 1.9e-16]}, "kT = 3 eV": {"value": 1.3e-15, "with_the_methods'_highest_and_lowest_ionisation_energies": [1.2e-15, 1.4e-15]}, "kT = 5 eV": {"value": 7.9e-15, "with_the_methods'_highest_and_lowest_ionisation_energies": [7.9e-15, 8.4e-15]}, "kT = 10 eV": {"value": 4e-14, "with_the_methods'_highest_and_lowest_ionisation_energies": [4e-14, 4.2e-14]}}, "on_G₀W₀'s_levels": {"G₀W₀_levels_[binding_eV,kinetic_eV,electrons,make-up]": [[10.1, 24.7, 2, "60% P 3p"], [11.9, 47.1, 2, "61% O 2p, 28% H 1s"], [14.8, 29.9, 2, "36% P 3p, 35% O 2p"], [14.8, 47.4, 2, "65% O 2p, 20% P 3p"], [16.9, 45.2, 2, "52% O 2p, 22% H 1s"], [21.1, 23.1, 2, "43% P 3s, 27% H 1s"], [32.2, 68.7, 2, "70% O 2s"], [523.4, 793.8, 2, "100% O 1s", "DFT's"]], "BEB_cross_section_Å²": {"12 eV": 0.306, "15 eV": 0.964, "20 eV": 2.35, "30 eV": 4.36, "50 eV": 5.96, "70 eV": 6.29, "100 eV": 6.11, "200 eV": 4.84, "500 eV": 2.83, "1000 eV": 1.71}, "its_peak": {"eV": 73, "Å²": 6.29}, "BEB_rate_coefficient_for_Maxwellian_electrons_m³_per_s": {"kT = 2 eV": 1.7e-16, "kT = 3 eV": 1.3e-15, "kT = 5 eV": 8.6e-15, "kT = 10 eV": 4.4e-14}, "agreement": "Its first level, at 10.05 eV, is 1% above ωB97M-V's vertical ionisation energy. Its peak is 9% above that on Hartree–Fock's levels, and its rate at kT = 3 eV is 5% above theirs."}, "in_ωB97M-V": {"dipole_moment_D": 0.78, "mean_polarisability_Å³": 4.96}, "atoms_in_ωB97X-D3(BJ)_Å": "P 0.000 0.000 0.000; H 0.651 -1.186 0.429; H 1.162 0.788 0.203; O -0.800 0.367 1.404; H -1.715 0.581 1.206", "run_times": ["ωB97X-D3(BJ) relaxations of a neutral species, with its vibrations, and its single points in four functionals and with spin–orbit coupling, and its ions at that structure, its Hartree–Fock orbitals and its dipole in small fields, in PySCF (5 atoms): 65 s on 4 vCPUs (AMD EPYC).", "ωB97X-D3(BJ) single points of a neutral and its cation, with the neutral's Hartree–Fock orbitals and G0W0 levels, in PySCF (5 atoms): 16 s on 4 vCPUs (AMD EPYC)."]}